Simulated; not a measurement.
{"formula": "SrAg2V4O12", "space_group": "P4/nbm", "property": "large polarons", "method": {"name": "r²SCAN, by Fröhlich's model and Feynman's solution of it, from the band masses, the Born charges and the vibrations at Γ", "program": "dft", "known_error": "In our tests on six simple semiconductors and halides, the electrons' coupling lay within 20% of the value that follows from measurements in five (listed by Devreese, arXiv:cond-mat/0004497) and was half of it in CuCl (whose measured phonon we took from memory), and holes, edges of d or f bands and compounds of Pb, Bi or Po weren't tested."}, "notes": ["Masses are in electron masses, at the polar phonons' energy from each band edge, and α is the Fröhlich coupling. The model leaves out short-range forces, which can trap a carrier whatever its α.", "The remaining notes are on the crystal's structure and ground state.", "r²SCAN puts Cu's and Ag's filled d levels too high, so such a compound's gap is typically 0.8 to 1.5 eV too narrow, and can close."], "structure": {"origin_choice": 2, "cell": {"a": 10.543, "c": 4.976}, "sites": [["Ag", "4e", 0, 0, 0], ["Sr", "2a", 0.25, 0.25, 0], ["V", "8l", 0.5332, 0.25, 0.5], ["O", "8m", 0.1336, 0.8664, 0.3458], ["O", "16n", 0.0529, 0.1796, 0.2652]], "relaxed_in": "r²SCAN", "starting_structure": "a calculated one from the Materials Project"}, "values": {"electron_frohlich_coupling": null, "electron_polaron_binding_meV": null, "electron_polaron_mass_m_e": null, "hole_frohlich_coupling": null, "hole_polaron_binding_meV": null, "hole_polaron_mass_m_e": null, "mean_longitudinal_polar_phonon_meV": 49}, "ground_state": {"method": "r²SCAN", "program": "dft", "energy_above_hull_meV_per_atom": 0, "magnetic_order": "none"}, "notes_on_the_results": {"notes": ["ε∞ is 4.49 and ε₀ is 8.74, and 1/ε∞ − 1/ε₀, as a mean over directions, is 0.108. The longitudinal polar modes that screen most lie between 21 and 119 meV. One mean stands for them only roughly.", "Electrons, at Z: the conductivity mass is 7.7, and α uses ⟨√m⟩² = 13. Summed over the polar modes, α is 7.03, and with a mean phonon of 50 meV the length √(ħ/2mω) is 2.4 Å. The polaron is bound by 408 meV, and its mass is 770. With the band's anisotropy, the coupling is taken to add to the polaron's mass as α = 9.78 would in a round band. By direction and band, the masses run from about 3.0 to 27 or more, so one mass stands for them only roughly. The polaron's binding and mass are unsure, since so strongly coupled a carrier may well trap itself and hop, which a large polaron's model doesn't describe. None of these numbers for the electrons counts as a value, since in r²SCAN another valley at Γ, or a flat stretch of the band, lies within 0.05 eV of their edge, and the model leaves that out.", "Holes, at Z: the conductivity mass is 3.7, and α uses ⟨√m⟩² = 3.8. Summed over the polar modes, α is 3.85, and with a mean phonon of 49 meV the length √(ħ/2mω) is 4.5 Å. The polaron is bound by 201 meV, and its mass is 9.1. So heavy a carrier, with so short a length, may really be a small polaron, which this model doesn't describe. None of these numbers for the holes counts as a value, since in r²SCAN another valley at Γ, or a flat stretch of the band, lies within 0.05 eV of their edge, and the model leaves that out."]}, "run_times": {"this_property": ["r²SCAN DFPT Γ-point phonons, permittivity and Born charges with their ground state (38 atoms, 32 k-points, further k-points of its own for the field's response): 1.8 min on 16 vCPUs (AMD EPYC).", "r²SCAN single point with band energies, 6 runs (38 atoms, 24 k-points): from 10 s (bands at 11 k-points) to 26 s (bands at 49 k-points) on 16 vCPUs (AMD EPYC), summing to 86 s.", "Together these used 51 vCPU-minutes."]}}